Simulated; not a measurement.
{"material": "amorphous Sr₀.₇Y₀.₃O₁.₁₅ on GaN", "family": "amorphous insulators on GaN and silicon carbide", "design": {"channel": "GaN", "host": "Sr", "guest": "Y", "share": 0.3, "nitrogen": 0}, "what": "one cell of amorphous Sr₀.₇Y₀.₃O₁.₁₅", "formula": "Sr33Y14O54", "method": "Quenched from the melt with the learned potential PET-MAD, which also gave the vibrations, and relaxed with its cell in r²SCAN (our DFT code). The gap with vibrations is from one snapshot, so its difference from the gap at rest is noisy. A gap is at Γ. It passes over one filled level for every 20 anions, and up to as many empty ones that are spread over fewer than ten atoms. Our DFT code is version 0.2.0, and VASP is version 6.6.1, in our patched build r10. PET-MAD gives forces in two ways, as the gradient of its energy and by a quicker direct prediction, which needn't agree with it. This cell was quenched with the gradient, and the glasses in the method's own check against measurements with the direct forces. The optical permittivity is from r²SCAN in VASP.", "check_against_measurements": {"summary": "Barriers for holes were compared with 18 photoemission values from three groups, mostly of simple oxides on GaN. A change of insulator within one group's values was 0.63 eV off, against 1.03 eV for predicting no change, but among the metal oxides alone it was hardly better than predicting no change. Barriers for electrons failed the same check (1.6 eV off, no better than no change), and oxynitrides, the interface's own dipole and the other properties are unchecked.", "properties": {"barrier for holes": {"bar": "missed, with an error in a change of 0.63 eV, where 0.5 was allowed and predicting no change gives 1.03", "least_change_taken_as_resolved": "0.65 eV"}}, "failed": {"barrier for electrons": "an error in a change of 1.63 eV, against a bar of 0.50 and 1.60 for predicting no change"}}, "known_limit": "Against 12 measured cases on GaN and SiC, ten of this method's conduction edges were within about 0.8 eV, as often high as low. MgO's was about 3 eV too low, and that of an oxide of Al and Ti 1.5 eV too high. So a change in the barrier for electrons between insulators was no better than predicting none.", "caveats": ["By our own rule, a cell is partly crystallised if its cations' strongest Bragg peak is over half a perfect crystal's. Glassy ones have 0.15 to 0.4 of it, and some lie between.", "The hybrid's gaps of these glasses can miss those of real films by about 2 eV either way. Silica's is 9.9 eV against a measured 8.9 (Afanas'ev and Stesmans, 2000), and MgO's barriers on GaN are 2.3 eV for holes and 0.1 for electrons, against a measured 1.2 and 2.8 (Supardan and colleagues, 2019)."], "quench_ps": 13.8, "partly_crystallised": false, "density_g_cm3": 4.44, "optical_permittivity_zz": 3.419, "gap_ev": {"r2scan": 2.92, "hse06": 3.863, "dielectric_dependent_pbe0": 4.952, "dielectric_dependent_pbe0_with_vibrations": 4.764}, "cations": {"Sr": {"anions_around": 5.182, "median_bond_angstrom": 2.494}, "Y": {"anions_around": 5.286, "median_bond_angstrom": 2.24}}, "largest_force_left_ev_angstrom": 0.05, "structure_from_learned_potential": {"lattice_angstrom": [[12.394, 0.0, 0.0], [0.0, 12.394, 0.0], [0.0, 0.0, 12.394]], "sites_fractional": [["O", 0.4616, 0.9084, 0.8427], ["Sr", 0.0557, 0.7941, 0.8502], ["Sr", 0.2213, 0.2977, 0.9198], ["Sr", 0.7347, 0.0887, 0.1253], ["Y", 0.3694, 0.775, 0.92], ["O", 0.6914, 0.8158, 0.52], ["Y", 0.9659, 0.8872, 0.1578], ["Sr", 0.5371, 0.878, 0.1701], ["Sr", 0.2575, 0.9439, 0.4058], ["Sr", 0.534, 0.8976, 0.654], ["O", 0.3458, 0.3906, 0.0318], ["O", 0.0719, 0.3926, 0.994], ["Sr", 0.046, 0.4299, 0.373], ["Sr", 0.1824, 0.5529, 0.8673], ["O", 0.1273, 0.8697, 0.2201], ["O", 0.4043, 0.5023, 0.2898], ["O", 0.2432, 0.7269, 0.8133], ["O", 0.6396, 0.9627, 0.0132], ["Sr", 0.1106, 0.1127, 0.6791], ["O", 0.9434, 0.9007, 0.9738], ["Sr", 0.4515, 0.2524, 0.1177], ["Sr", 0.6818, 0.1492, 0.603], ["O", 0.337, 0.5009, 0.5534], ["O", 0.3675, 0.1394, 0.2621], ["O", 0.1781, 0.1381, 0.017], ["Y", 0.4238, 0.5906, 0.6882], ["O", 0.8334, 0.5113, 0.6859], ["Y", 0.5407, 0.6069, 0.205], ["O", 0.9781, 0.1582, 0.8304], ["Sr", 0.486, 0.4165, 0.454], ["O", 0.1597, 0.5833, 0.2777], ["O", 0.1885, 0.7804, 0.4608], ["Sr", 0.745, 0.4818, 0.5163], ["O", 0.1398, 0.3109, 0.497], ["Y", 0.571, 0.0651, 0.8817], ["O", 0.3237, 0.8972, 0.0479], ["O", 0.1359, 0.978, 0.8205], ["Sr", 0.0535, 0.5674, 0.0951], ["Y", 0.9787, 0.59, 0.6288], ["Y", 0.2446, 0.2315, 0.3699], ["O", 0.4571, 0.6897, 0.0571], ["Y", 0.7413, 0.9443, 0.4097], ["Sr", 0.5424, 0.1486, 0.3539], ["O", 0.6561, 0.3098, 0.4593], ["Y", 0.2306, 0.3843, 0.6299], ["O", 0.8777, 0.8805, 0.3162], ["Sr", 0.3099, 0.0305, 0.8946], ["O", 0.0922, 0.4739, 0.7007], ["O", 0.5706, 0.4373, 0.8618], ["Sr", 0.8065, 0.825, 0.6751], ["O", 0.5832, 0.5466, 0.6149], ["O", 0.004, 0.619, 0.9146], ["Sr", 0.7926, 0.6951, 0.2894], ["O", 0.6437, 0.9977, 0.2777], ["O", 0.9178, 0.3108, 0.2823], ["O", 0.4391, 0.1654, 0.947], ["O", 0.383, 0.2545, 0.4846], ["O", 0.6969, 0.9813, 0.7426], ["O", 0.5317, 0.0431, 0.5178], ["Sr", 0.8187, 0.0392, 0.8705], ["O", 0.2653, 0.0077, 0.5888], ["O", 0.7041, 0.1723, 0.9334], ["O", 0.7403, 0.7169, 0.8202], ["Y", 0.2752, 0.471, 0.1792], ["O", 0.4914, 0.6559, 0.8407], ["Sr", 0.23, 0.0341, 0.1672], ["Sr", 0.0378, 0.2616, 0.1329], ["Sr", 0.8361, 0.6725, 0.9911], ["Sr", 0.2224, 0.8213, 0.6443], ["O", 0.2684, 0.2268, 0.7223], ["Sr", 0.9438, 0.4214, 0.8472], ["Y", 0.4523, 0.523, 0.9669], ["O", 0.5591, 0.4715, 0.0969], ["Sr", 0.9529, 0.1208, 0.3509], ["O", 0.4431, 0.7455, 0.3013], ["Sr", 0.5558, 0.6989, 0.4664], ["O", 0.9537, 0.0731, 0.1328], ["O", 0.671, 0.7237, 0.1461], ["Sr", 0.4523, 0.302, 0.8054], ["Y", 0.3927, 0.1278, 0.6017], ["O", 0.2451, 0.6005, 0.0499], ["Sr", 0.2795, 0.7476, 0.1701], ["O", 0.9363, 0.7057, 0.1648], ["Y", 0.6872, 0.552, 0.7857], ["O", 0.8216, 0.0709, 0.4887], ["O", 0.6343, 0.2402, 0.1856], ["O", 0.9334, 0.5774, 0.4573], ["O", 0.1437, 0.0923, 0.3497], ["Sr", 0.0417, 0.7326, 0.3585], ["O", 0.5182, 0.1445, 0.722], ["O", 0.787, 0.4957, 0.9257], ["O", 0.1806, 0.3382, 0.245], ["Sr", 0.6134, 0.7872, 0.9403], ["Sr", 0.6808, 0.3563, 0.9985], ["Sr", 0.3041, 0.6346, 0.4163], ["O", 0.6547, 0.5589, 0.3489], ["O", 0.3331, 0.4594, 0.7852], ["Y", 0.0428, 0.0551, 0.9494], ["O", 0.9946, 0.7578, 0.6686], ["O", 0.4108, 0.7409, 0.594], ["Sr", 0.7286, 0.3642, 0.2853]]}, "structure_after_r2scan": {"lattice_angstrom": [[12.737, -0.103, -0.02], [-0.103, 12.188, 0.611], [-0.02, 0.611, 12.078]], "sites_fractional": [["O", 0.4264, 0.9629, 0.7861], ["Sr", 0.0451, 0.8244, 0.855], ["Sr", 0.2268, 0.3286, 0.9443], ["Sr", 0.7221, 0.0804, 0.111], ["Y", 0.365, 0.8133, 0.8919], ["O", 0.7002, 0.7922, 0.532], ["Y", 0.9453, 0.8772, 0.1388], ["Sr", 0.502, 0.9028, 0.1645], ["Sr", 0.3872, 0.8894, 0.4237], ["Sr", 0.5512, 0.8496, 0.6748], ["O", 0.3608, 0.3843, 0.0647], ["O", 0.0728, 0.3984, 0.0159], ["Sr", 0.0501, 0.4232, 0.388], ["Sr", 0.1758, 0.5922, 0.851], ["O", 0.1075, 0.8501, 0.1671], ["O", 0.4166, 0.5073, 0.3023], ["O", 0.2263, 0.7783, 0.8021], ["O", 0.6071, 0.9627, 0.0069], ["Sr", 0.104, 0.153, 0.6867], ["O", 0.9207, 0.9293, 0.9575], ["Sr", 0.4337, 0.2103, 0.1216], ["Sr", 0.6732, 0.1256, 0.5861], ["O", 0.36, 0.4786, 0.5713], ["O", 0.3945, 0.0401, 0.2593], ["O", 0.1767, 0.1468, 0.0385], ["Y", 0.4449, 0.5789, 0.6958], ["O", 0.839, 0.5061, 0.6843], ["Y", 0.552, 0.6115, 0.204], ["O", 0.9741, 0.2036, 0.8367], ["Sr", 0.4901, 0.3886, 0.4609], ["O", 0.1753, 0.5833, 0.2809], ["O", 0.217, 0.7945, 0.4387], ["Sr", 0.7506, 0.4509, 0.5205], ["O", 0.1411, 0.3038, 0.5323], ["Y", 0.5652, 0.0739, 0.8621], ["O", 0.3278, 0.9069, 0.0347], ["O", 0.1164, 0.0118, 0.8359], ["Sr", 0.0678, 0.5736, 0.0962], ["Y", 0.9707, 0.6064, 0.6263], ["Y", 0.225, 0.1982, 0.4222], ["O", 0.4585, 0.706, 0.0572], ["Y", 0.751, 0.914, 0.4035], ["Sr", 0.5405, 0.1275, 0.3532], ["O", 0.6597, 0.2875, 0.4506], ["Y", 0.2251, 0.4007, 0.6532], ["O", 0.8855, 0.8621, 0.3138], ["Sr", 0.2909, 0.0639, 0.8988], ["O", 0.092, 0.4986, 0.6977], ["O", 0.545, 0.4733, 0.8451], ["Sr", 0.8143, 0.8497, 0.6748], ["O", 0.5981, 0.5285, 0.6147], ["O", 0.0015, 0.6324, 0.9131], ["Sr", 0.8113, 0.6695, 0.2963], ["O", 0.6457, 0.9854, 0.2825], ["O", 0.9183, 0.307, 0.3019], ["O", 0.4465, 0.1784, 0.9367], ["O", 0.3949, 0.2155, 0.4621], ["O", 0.6862, 0.9855, 0.748], ["O", 0.5129, 0.004, 0.5312], ["Sr", 0.8212, 0.0736, 0.8438], ["O", 0.2363, 0.0565, 0.5711], ["O", 0.6971, 0.1766, 0.9191], ["O", 0.7343, 0.7146, 0.8156], ["Y", 0.2871, 0.4627, 0.2018], ["O", 0.4751, 0.6988, 0.8244], ["Sr", 0.2145, 0.0085, 0.1947], ["Sr", 0.0562, 0.2548, 0.1685], ["Sr", 0.8312, 0.6438, 0.9924], ["Sr", 0.177, 0.862, 0.6134], ["O", 0.26, 0.2464, 0.7561], ["Sr", 0.9453, 0.4078, 0.8595], ["Y", 0.4368, 0.5426, 0.9744], ["O", 0.566, 0.4963, 0.0864], ["Sr", 0.9371, 0.0977, 0.3468], ["O", 0.451, 0.7491, 0.3067], ["Sr", 0.5778, 0.6732, 0.4612], ["O", 0.9373, 0.0736, 0.1337], ["O", 0.6892, 0.7147, 0.1424], ["Sr", 0.4461, 0.3183, 0.7878], ["Y", 0.4018, 0.0973, 0.617], ["O", 0.2598, 0.5923, 0.0403], ["Sr", 0.2866, 0.7417, 0.1559], ["O", 0.9336, 0.6901, 0.1563], ["Y", 0.6987, 0.5496, 0.7767], ["O", 0.8194, 0.0263, 0.5062], ["O", 0.6203, 0.2303, 0.1757], ["O", 0.946, 0.5818, 0.4525], ["O", 0.1183, 0.1053, 0.3271], ["Sr", 0.0645, 0.7367, 0.3445], ["O", 0.5279, 0.1835, 0.6959], ["O", 0.7808, 0.4718, 0.9245], ["O", 0.193, 0.3328, 0.2836], ["Sr", 0.6219, 0.7799, 0.9606], ["Sr", 0.6429, 0.3506, 0.9902], ["Sr", 0.3183, 0.6268, 0.4247], ["O", 0.6668, 0.5379, 0.3491], ["O", 0.3202, 0.4795, 0.8038], ["Y", 0.0326, 0.0852, 0.9648], ["O", 0.9963, 0.7805, 0.6579], ["O", 0.4353, 0.7248, 0.571], ["Sr", 0.7279, 0.3535, 0.273]]}, "run_times": ["r²SCAN and HSE06 on the channel's crystal in our DFT code (4 atoms): 11 s on 16 vCPUs (Intel Xeon).", "melt and quench of the insulator on the channel with PET-MAD, 10 runs (278 atoms): 696 to 3,234 s each on 16 vCPUs (AMD EPYC, Intel Xeon).", "r²SCAN relaxation of the stack in our DFT code, 10 runs (368 atoms): 458 to 1,152 s each on 16 vCPUs (Intel Xeon).", "melt, quench and vibrations of the glass with PET-MAD, on its energy's gradient, 6 runs (101 atoms): 2,826 to 2,893 s each on 4 vCPUs (AMD EPYC).", "r²SCAN relaxation of the glass in our DFT code, 6 runs (101 atoms): 146 to 767 s each on 16 vCPUs (AMD EPYC, Intel Xeon).", "levels of the glass in our DFT code, once with HSE06 and twice with dielectric-dependent PBE0, 6 runs (101 atoms): 266 to 1,046 s each on 16 vCPUs (AMD EPYC, Intel Xeon)."]}